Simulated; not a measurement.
{"formula": "Ta2CN", "space_group": "P4/mmm", "property": "dilute substitutional solute", "of": {"solute": "Sc", "on_the_site_of": "Ta"}, "method": {"name": "r²SCAN supercell, relaxed in a fixed cell and corrected for its strain", "program": "dft", "known_error": "In pure non-magnetic metals, plain r²SCAN missed 22 measured heats of solution by 0.13 eV on average and up to 0.5, 32 changes of volume by 0.6 Å³ and up to 3.8, with transition metals' the worst, and 18 bindings with a vacancy by 0.07 eV and up to 0.2, and all three heats at saturation were 0.3 to 0.7 eV too high; no compound was checked."}, "notes": ["One atom of Sc took the place of one of Ta in a supercell of 68 atoms that repeats every 9.4 Å, and the atoms were relaxed in the fixed cell. Each of two unlike sites was calculated.", "No site between the atoms was calculated. Each relaxation kept its starting symmetry, so a lower form with less would have been missed. Zero-point motion and the entropy of vibrations are left out.", "An element's sites are numbered in the order in which the structure lists them.", "The values leave out spin–orbit coupling."], "values": {"heat_of_solution_from_its_element_eV": null, "heat_of_solution_at_saturation_eV": null, "change_of_volume_Å3_per_solute_atom": null}, "structure": {"cell": {"a": 3.129, "c": 4.434}, "sites": [["Ta", "1a", 0, 0, 0], ["Ta", "1d", 0.5, 0.5, 0.5], ["C", "1b", 0, 0, 0.5], ["N", "1c", 0.5, 0.5, 0]], "relaxed_in": "r²SCAN", "starting_structure": "an ordered model of a disordered alloy, made by putting other elements into a structure from the Materials Project or the Crystallography Open Database and relaxing it with the learned potential PET-OMat"}, "ground_state": {"method": "r²SCAN", "program": "dft", "energy_above_hull_meV_per_atom": 178, "magnetic_order": "none"}, "notes_on_the_results": {"notes": ["With the Sc on Ta1, a check fails. The crystal itself has a lower form, into which the defect lets it relax. With the atom put back, the supercell of 68 atoms relaxes to 8 meV per atom under the crystal, or 0.52 eV in all. There Ta has moved furthest, by 0.17 Å, and to within 0.1 Å the space group is P-1. In a metal, so small a gain may come from the sampling of k-points. With the Sc on Ta2, a check fails. The crystal itself has a lower form, into which the defect lets it relax. With the atom put back, the supercell of 68 atoms relaxes to 8 meV per atom under the crystal, or 0.53 eV in all. There Ta has moved furthest, by 0.18 Å, and to within 0.1 Å the space group is P-1. In a metal, so small a gain may come from the sampling of k-points. So the numbers below are only as calculated, and none counts as a value.", "Its heat of solution on Ta1 is −4.00 eV, counted from hcp Sc (space group P6_3/mmc, ferromagnetic in r²SCAN, unlike the real metal; the moments lower it by about 40 meV per atom), so dissolving it gives off heat. That is for the growth of the host that favours the solute most, with a chemical potential, counted from the element at 0 K, of −1.38 eV for Ta, in equilibrium with elemental C and solid TaN from the Materials Project. It would be −3.29 eV on Ta2. At saturation the heat on Ta1 is −0.59 eV, with chemical potentials, counted from the elements at 0 K, of −3.05 eV for Sc and −1.02 eV for Ta, in equilibrium with solid TaC from the Materials Project and solid ScTaN₂ from the Materials Project. With little or no cost even then, it may dissolve far beyond the dilute limit, or form a compound that isn't listed. The other elements' sites weren't calculated, and may be cheaper. The host lies 178 meV per atom above its competing phases, which set the chemical potentials. Its own atoms' are on average that much higher, and one element's may be several times that, which would shift the heats.", "Relaxing moves the nearest atoms: 4 N by 0.02 Å inwards on average; 2 C by 0.04 Å outwards on average. By the cell's stress and the host's bulk modulus, each atom of Sc would swell the crystal by 0.8 Å³, or 7% of a mean atom's volume. The Sc has next to no moment.", "The remaining notes are on the crystal's structure and ground state.", "Another structure of this formula, one from the Materials Project in space group I4_1/amd, lies 20 meV per atom below the crystal."]}, "run_times": {"this_property": ["Choice of a supercell: 4 s on 16 vCPUs (Intel Xeon).", "r²SCAN single point, 9 runs: from 13 s (4 atoms, 3,570 k-points) to 3.5 min (68 atoms, 210 k-points) on 16 vCPUs (AMD EPYC), summing to 15 min.", "r²SCAN relaxation in a fixed cell, 4 runs (68 atoms, 3×3×3 k-mesh): from 63 s (8 steps) to 89 s (11 steps) on 16 vCPUs (AMD EPYC), summing to 5.2 min.", "Together these used 5.3 vCPU-hours.", "Its runs, timed or not, include those on the perfect crystal, but not any shared ones behind its elements' energies and its competing phases."]}}